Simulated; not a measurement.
{"material": "amorphous Hf₃₅Ta₂₄Si₂₂La₁₉ oxide", "family": "amorphous high-κ oxides", "design": {"base": "Hf", "second": "Si", "second_percent": 22, "third": "La", "third_percent": 19, "fourth": "Ta", "fourth_percent": 24, "nitrogen": 0}, "nominal_atomic_percent": {"Hf": 11.57, "La": 6.28, "O": 66.94, "Si": 7.27, "Ta": 7.93}, "method": "One cell of this glass, which learned potentials quenched from the melt and DFT then relaxed. One cell's values scatter about the glass's. Springs kept the hot anions from pairing. So fast a quench leaves more disorder than a real glass has, and the composition may really crystallise or unmix. VASP then calculated the cells in r²SCAN+rVV10 at one k-point, without spin. A cell counts as relaxed if no force is over 0.15 eV/Å. A learned potential proposes how the ions follow a strain or a field, and directions in which it slides are pinned. That can leave one cell's modulus a fifth too high. The moduli are Voigt's averages, an upper bound. Neighbours are counted within 1.32 times the cation's usual distance to its three nearest anions, and their means are over the cations. The mean bond length averages each kind of bond's median. The formation energy is from the elements' crystals and molecules, whose runs had their own cutoff and k-meshes, with no correction. The electrons' responses are plain r²SCAN's. The spectrum is of independent electrons on a finer mesh, with the empty bands raised by HSE06's shift. Tauc's line is fitted where α is 30,000 to 200,000 per cm, and no gap is given where it ends well below the cells' lowest transitions. The index is at 633 nm, from ε∞ in a finite field, with that spectrum's dispersion.", "check_against_measurements": {"summary": "Against measurements on dense films and bulk glasses of oxides and oxynitrides, this method's mean error, and its root-mean-square error in a change, were: density 1% low and 5% (45 cases); Young's modulus 18% low and 21% (29 cases); index 1% high and 3% (34 cases); dielectric constant κ 3% low and 37% (76 cases); Tauc gap 13% low and 23% (31 cases, and 1 with no value). Over amorphous materials of all sorts, they were 1% high and 2% for 50 bond lengths, and 1% high and 13% for 53 coordination numbers. No formation energy or thermal conductivity was compared.", "properties": {"density": {"bar": "met", "least_change_taken_as_resolved": "12%"}, "Young's modulus": {"bar": "missed, with an error in a change of 21% (23% among films), against a bar of 11% and 64% for predicting no change", "least_change_taken_as_resolved": "26%"}, "refractive index": {"bar": "missed, with an error in a change of 4.1% among films, against a bar of 3.5% and 19% for predicting no change", "least_change_taken_as_resolved": "7%"}, "dielectric constant κ": {"bar": "missed, with an error in a change of 37% (45% among films), against a bar of 15% and 90% for predicting no change", "least_change_taken_as_resolved": "57%"}, "Tauc gap": {"bar": "missed, with an error in a change of 23%, against a bar of 9% and 39% for predicting no change", "least_change_taken_as_resolved": "26%"}, "mean bond length": {"bar": "missed, with an error in a change of 2.7% among films, against a bar of 2% and 22% for predicting no change", "least_change_taken_as_resolved": "4%"}, "mean coordination number": {"bar": "missed, with an error in a change of 13% (15% among films), against a bar of 10% and 69% for predicting no change", "least_change_taken_as_resolved": "17%"}}}, "atoms_in_the_cell": {"Hf": 12, "La": 6, "O": 67, "Si": 7, "Ta": 8}, "density_g_per_cm3": 6.916, "youngs_modulus_gpa": 97.779, "mean_coordination": 5.818, "mean_bond_length_angstrom": 2.104, "formation_energy_ev_per_atom": -3.415, "static_dielectric_constant": 15.479, "refractive_index": 1.955, "tauc_gap_ev": 5.389, "bulk_modulus_gpa": 84.468, "shear_modulus_gpa": 37.404, "electronic_dielectric_constant": 3.712, "hse06_gap_between_levels_at_gamma_ev": 5.267, "failures": [], "structure_from_the_learned_potential": {"cubic_cell_side_angstrom": 11.167, "positions_angstrom": {"Hf": [[6.514, 9.224, 10.192], [9.775, 9.131, 10.711], [4.096, 3.717, 1.212], [10.263, 6.098, 1.381], [1.8, 3.074, 10.028], [7.615, 2.594, 5.073], [9.085, 8.702, 7.518], [1.525, 2.235, 2.717], [3.619, 1.543, 7.229], [4.21, 4.059, 4.59], [0.947, 9.808, 1.602], [3.495, 7.037, 2.662]], "La": [[6.871, 0.385, 1.861], [9.357, 8.724, 4.013], [3.995, 7.765, 6.855], [6.922, 5.97, 2.081], [1.511, 10.697, 8.776], [2.511, 10.34, 4.37]], "O": [[5.418, 9.597, 5.694], [8.441, 8.041, 9.36], [8.023, 9.69, 0.259], [4.891, 10.537, 3.124], [5.474, 4.982, 0.184], [9.138, 4.381, 1.858], [0.26, 6.498, 4.753], [10.585, 8.259, 6.302], [8.076, 9.237, 5.911], [2.351, 8.667, 2.482], [6.709, 5.623, 9.055], [0.795, 5.676, 2.343], [1.942, 8.513, 5.762], [5.15, 5.643, 5.812], [1.573, 4.892, 9.198], [0.292, 4.077, 6.989], [5.58, 0.922, 7.095], [4.607, 9.264, 10.877], [7.093, 3.99, 6.752], [1.45, 6.454, 7.089], [0.085, 9.764, 3.403], [3.983, 0.745, 9.221], [4.396, 6.772, 9.386], [3.847, 3.151, 10.311], [10.703, 2.205, 1.989], [7.736, 4.784, 4.409], [3.399, 2.899, 3.085], [5.281, 2.096, 0.967], [10.963, 3.303, 10.63], [6.421, 2.71, 9.113], [9.736, 2.745, 5.163], [3.295, 3.076, 6.018], [10.831, 8.029, 0.81], [8.32, 2.027, 7.362], [6.326, 9.425, 8.21], [1.196, 1.403, 4.646], [8.511, 10.741, 7.762], [10.53, 10.745, 0.52], [3.118, 6.818, 0.638], [1.137, 1.13, 10.607], [2.774, 11.098, 6.629], [9.022, 6.937, 2.562], [2.814, 8.67, 8.608], [5.364, 7.776, 2.283], [8.64, 1.934, 0.675], [5.775, 2.92, 4.493], [1.955, 2.071, 8.27], [8.739, 4.058, 8.867], [1.874, 0.353, 2.206], [6.256, 0.16, 10.65], [9.064, 6.014, 10.905], [1.793, 9.351, 10.886], [10.456, 6.107, 8.448], [7.45, 0.595, 5.235], [8.191, 6.686, 7.09], [10.564, 9.478, 8.876], [4.695, 5.125, 2.666], [6.431, 7.312, 10.987], [2.111, 3.329, 0.986], [0.834, 3.828, 4.211], [10.775, 1.059, 7.027], [9.704, 1.077, 9.424], [8.11, 2.213, 3.095], [2.681, 5.694, 4.144], [6.905, 7.297, 4.503], [7.405, 9.643, 3.102], [4.065, 8.04, 4.401]], "Si": [[9.398, 0.916, 7.865], [5.653, 6.113, 10.2], [7.56, 3.273, 8.122], [9.139, 2.791, 2.0], [1.106, 5.393, 3.894], [0.779, 7.459, 5.984], [0.648, 5.324, 7.98]], "Ta": [[6.695, 10.657, 6.618], [0.219, 2.561, 5.814], [8.637, 5.957, 9.111], [5.238, 1.687, 10.187], [5.702, 8.998, 3.76], [10.488, 1.573, 11.062], [3.228, 8.157, 10.447], [7.034, 5.867, 5.715]]}}, "structure_relaxed_by_dft": {"cubic_cell_side_angstrom": 11.097, "positions_angstrom": {"Hf": [[6.359, 9.157, 10.077], [9.623, 9.151, 10.689], [4.014, 3.827, 1.125], [10.241, 6.071, 1.396], [1.876, 2.867, 9.827], [7.683, 2.615, 5.093], [9.027, 8.646, 7.492], [1.543, 2.25, 2.744], [3.526, 1.534, 7.121], [4.281, 4.092, 4.535], [0.98, 9.766, 1.55], [3.554, 6.988, 2.649]], "La": [[6.782, 0.446, 1.759], [9.359, 8.711, 4.02], [4.091, 7.771, 6.823], [6.956, 5.926, 2.012], [1.434, 10.467, 8.548], [2.582, 10.226, 4.289]], "O": [[5.354, 9.654, 5.591], [8.331, 8.028, 9.337], [7.838, 9.759, 0.22], [4.912, 10.49, 3.019], [5.573, 4.927, 0.183], [9.112, 4.364, 1.894], [0.269, 6.479, 4.696], [10.561, 8.255, 6.288], [8.02, 9.287, 5.931], [2.422, 8.598, 2.34], [6.696, 5.587, 8.931], [0.811, 5.502, 2.331], [1.984, 8.451, 5.725], [5.203, 5.656, 5.767], [1.627, 4.709, 9.05], [0.109, 4.117, 6.926], [5.466, 0.895, 7.44], [4.475, 9.099, 10.819], [7.131, 4.012, 6.721], [1.424, 6.393, 7.052], [0.197, 9.639, 3.382], [3.495, 1.157, 9.2], [4.343, 6.634, 9.319], [3.849, 3.402, 10.151], [10.671, 2.195, 1.974], [7.817, 4.778, 4.386], [3.39, 3.002, 3.015], [5.198, 2.178, 0.838], [11.006, 3.252, 10.5], [6.433, 2.816, 9.139], [9.765, 2.525, 5.253], [3.375, 3.12, 5.974], [10.701, 7.996, 0.798], [8.234, 1.995, 7.365], [6.03, 9.167, 8.091], [1.336, 1.368, 4.708], [8.241, 10.622, 7.936], [10.428, 10.702, 0.606], [3.126, 6.542, 0.639], [1.051, 0.98, 10.315], [2.876, 10.912, 6.567], [9.03, 6.911, 2.606], [2.751, 8.485, 8.55], [5.418, 7.767, 2.236], [8.578, 1.976, 0.678], [5.83, 2.953, 4.445], [1.606, 2.064, 7.757], [8.777, 4.065, 8.84], [1.88, 0.373, 2.174], [5.942, 0.155, 10.423], [8.891, 5.983, 10.958], [1.693, 9.173, 10.764], [10.462, 6.127, 8.577], [7.22, 0.671, 5.327], [8.246, 6.671, 7.068], [10.425, 9.452, 8.86], [4.748, 5.147, 2.646], [6.377, 7.272, 10.879], [2.114, 3.093, 0.866], [0.863, 3.757, 4.287], [10.589, 0.784, 7.041], [9.472, 1.078, 9.465], [8.117, 2.147, 3.124], [2.694, 5.677, 4.126], [6.942, 7.336, 4.504], [7.452, 9.696, 3.069], [4.112, 8.012, 4.344]], "Si": [[9.233, 0.824, 7.91], [5.644, 6.036, 10.098], [7.569, 3.303, 8.111], [9.11, 2.773, 2.023], [1.119, 5.312, 3.908], [0.806, 7.411, 5.943], [0.627, 5.267, 7.945]], "Ta": [[6.568, 10.62, 6.668], [0.342, 2.427, 5.988], [8.613, 5.954, 9.128], [5.118, 1.798, 10.025], [5.771, 8.977, 3.705], [10.439, 1.571, 10.997], [3.127, 7.951, 10.387], [7.093, 5.856, 5.683]]}}, "run_times": ["melt and quench on the learned potential PET-MAD-S 1.6 (with VASP's single points, to correct its pressure), 6 runs (97 to 102 atoms): 10,014 to 11,877 s each on 4 vCPUs (AMD EPYC).", "r²SCAN+rVV10 relaxation in VASP, 6 runs (97 to 102 atoms): 591 to 5,777 s each on 16 vCPUs (AMD EPYC, Intel Xeon).", "r²SCAN response to a field in VASP, 4 runs (97 to 102 atoms): 2,281 to 3,308 s each on 16 vCPUs (AMD EPYC).", "r²SCAN+rVV10 force constants in VASP, 4 runs (97 to 102 atoms): 894 to 2,264 s each on 16 vCPUs (AMD EPYC, Intel Xeon).", "r²SCAN+rVV10 elastic constants in VASP, 5 runs (97 to 102 atoms): 1,307 to 1,765 s each on 16 vCPUs (AMD EPYC, Intel Xeon).", "HSE06 levels in VASP, 4 runs (97 to 102 atoms): 283 to 408 s each on 16 vCPUs (AMD EPYC, Intel Xeon).", "r²SCAN optical spectrum in VASP, 4 runs (97 to 102 atoms): 798 to 1,266 s each on 16 vCPUs (AMD EPYC, Intel Xeon).", "r²SCAN+rVV10 elastic constants in VASP, with no result: 1,466 s on 16 vCPUs (Intel Xeon)."]}